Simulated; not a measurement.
{"formula": "Na2Cr2VTe6", "space_group": "C2/m", "property": "orbital make-up of the electronic states", "method": {"name": "r²SCAN+rVV10, with Löwdin's projections of the states", "program": "our DFT code", "known_error": "In our tests on 61 crystals, our DFT code and VASP agreed within 0.05 eV on a centre and 1 point on a share nine times in ten, but another choice of orbitals often changes a share by 10 to 60% of itself, and typically moves a centre by 0.1 eV, or by 0.3 for an early metal's d and 0.7 for a metal's p."}, "notes": ["Our DFT code projects the states on free atoms' orbitals, made orthogonal by Löwdin's method, and our own script averages over energy, so counts and shares are approximate.", "A shell's centre is the mean energy of the middle 80% of its filled states, over all its element's atoms, and its marks are the means around their 10% and 90% points. Its count includes its share of the bonds, so a formally empty shell has one too.", "Energies are from the Fermi level, and states are counted down to −17 eV. A shell may have gaps between its marks, so its centre is a mean and needn't be a level. Weight in a distant band can pull a mark far out, and the centre too.", "Densities of states are of both spins, and are converged to about 5%, except beside narrow peaks and in dips. Those at the Fermi level are averaged over about 0.1 eV, so beside a steep edge they take in its tail.", "The rest of the states lies in shells that aren't named, such as most elements' outer s, or in no orbital, as between the atoms. Most metals' empty p shells aren't projected on, so their neighbours' counts and shares take in part of that weight.", "These states are calculated without spin–orbit coupling, which would split Te 5p.", "The remaining notes are on the crystal's structure and ground state.", "r²SCAN+rVV10 can give a metal moments that are too large, or that the real one lacks, and can choose the wrong order."], "caution": "The crystal's structure or ground state is in some doubt; see the notes after the results.", "values": {"filled_shells": {"Cr 3d": {"electrons_per_atom": 4.9, "centre_eV": -2.02, "lower_mark_eV": -4.0, "upper_mark_eV": -1.0}, "V 3d": {"electrons_per_atom": 3.8, "centre_eV": -1.44, "lower_mark_eV": -3.7, "upper_mark_eV": -0.3}, "Te 5s": {"electrons_per_atom": 1.8, "centre_eV": -10.9, "lower_mark_eV": -11.7, "upper_mark_eV": -9.0}, "Te 5p": {"electrons_per_atom": 4.6, "centre_eV": -2.48, "lower_mark_eV": -4.2, "upper_mark_eV": -0.9}}, "states_at_the_fermi_level_per_eV_per_atom": 0.27, "mean_states_per_eV_per_atom_in_ranges_from_the_fermi_level": {"−1.5 to 0 eV": 0.75, "−0.3 to 0 eV": 0.36, "0 to 0.3 eV": 0.21, "0 to 1.5 eV": 0.24}, "shares_at_the_fermi_level_percent": {"Te 5p": 55, "V 3d": 32, "Cr 3d": 9, "Te 5s": 1, "the rest": 3}, "states_at_the_fermi_level_per_eV_per_atom_of_its_element": {"Cr 3d": 0.14, "V 3d": 0.93, "Te 5s": 0.004, "Te 5p": 0.27}}, "structure": {"cell": {"a": 6.836, "b": 11.605, "c": 7.903, "beta": 106.56}, "sites": [["Na", "4g", 0, 0.1649, 0], ["Cr", "4h", 0, 0.3304, 0.5], ["V", "2c", 0, 0, 0.5], ["Te", "4i", 0.2704, 0, 0.295], ["Te", "8j", 0.2403, 0.1655, 0.7076]], "relaxed_in": "r²SCAN+rVV10", "starting_structure": "a calculated one from the Alexandria database"}, "ground_state": {"method": "r²SCAN+rVV10", "program": "our DFT code", "energy_above_hull_meV_per_atom": 53, "magnetic_order": "ferromagnetic", "kind_of_order_is_decided_in_this_method": false}, "notes_on_the_results": {"notes": ["Within 1.5 eV of the Fermi level the density of states, per eV and atom and averaged over about 0.1 eV, is highest (1.60) at the lower end of that range. Within 1.5 eV of the Fermi level it is lowest (0.040) at +0.90 eV.", "The remaining notes are on the crystal's structure and ground state.", "The magnetic order is undecided, since the lowest states are too close to rank with confidence."]}, "run_times": {"this_property": ["Our DFT code, r²SCAN+rVV10 single point with density of states (11 atoms, 180 k-points, 1,296-point k-mesh for the density of states, spin-polarised): 3.6 min on 16 vCPUs (Intel Xeon)."]}}